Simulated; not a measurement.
{"property": "core-level binding energies and their shifts (XPS)", "surface": "β-Si₃N₄(0001) with 6.0 NH₂ and 6.0 NH per nm²", "species": "Ru(EtCp)2 (bis(ethylcyclopentadienyl)ruthenium), adsorbed whole. No atom of it is within bonding distance of the surface, and it has no ordinary hydrogen bond.", "structure_from": "r²SCAN+rVV10 in our DFT code relaxed it, after a search with a learned potential. It's the lowest structure found in which the adsorbate stays whole, and its reactions, which may lead lower, weren't searched for. In that functional it lies at -0.78 eV from the clean slab and the free adsorbate.", "series": ["Core levels after adsorption of compounds of Ru on β-Si₃N₄(0001) with 6.0 NH₂ and 6.0 NH per nm², changing the ligands", "Core levels after adsorption of Ru(EtCp)2 on NHx-ended nitrides, changing the nitride", "Core levels after adsorption of Ru(EtCp)2 on the metals, nitrides and oxides that meet in selective deposition, changing the surface", "Core levels after adsorption of Ru(EtCp)2 on β-Si₃N₄(0001), changing how the surface is ended"], "slab": "The slab was cut from the bulk crystal, with five atomic planes. Its lowest layers are held at the bulk's places, and their cut bonds are capped with H. Its top was annealed with the learned potential PET-MAD-S 1.6, and r²SCAN+rVV10 then chose among several forms. Here its cell has 45 Si, 69 N, 63 H, Ru and 14 C in all, on 1.50 nm², which makes 0.67 of the added species per nm². The crystal's own narrow channels run straight through the slab, to its held back.", "definition": "A binding energy is the energy that takes one electron out of that atom's core shell, with the other electrons relaxed and the nuclei held, as in the main line of an X-ray photoelectron spectrum (XPS). It counts from the clean face's vacuum level, with the substrate's own lines held where they are on the clean face, as spectra are aligned in practice. A measured spectrum counts from the sample's Fermi level, and so lies several eV lower, so it's the distances between the lines here, the substrate's included, that compare with one. A shift is this line less the other, so that a positive one is a higher binding energy. Its initial-state part is the change in the depth of the shell's Kohn–Sham level without a hole, and its final-state part is the rest, which is negative where the hole is better screened. Satellites, multiplets and vibrations are left out.", "method": "Plane-wave PAW DFT in VASP 6.6.1, in r²SCAN, HSE06 and PBEsol, all on that one structure, with a cutoff of 450 eV, real-space projectors, Gaussian smearing of 0.05 eV, the Γ point, and the Coulomb kernel cut off across the vacuum. The PAW files are Si_GW, N_GW, H, Ru and C. Each energy is the difference of two self-consistent total energies, with and without the hole (ΔSCF). The hole is spherical and has no spin, and the rest of the core is frozen. The runs have no spin. The electron leaves the slab. Our own classical correction turns the thin slab, with a hole in every cell, into a thick solid with one hole. It treats the hole as a charge in a layered dielectric (after Komsa and Pasquarello, Phys. Rev. Lett. 110, 095505, 2013), whose permittivity is the slab's own answer to a field in r²SCAN. With a hole the bands' fillings are held, with few or no empty bands, so VASP's warnings of too few bands and of their order are expected. The energy is minimised until a step gains under 3 meV, or for at most 16 steps (twice, if those still gain over 30), in PBEsol from the ground state's orbitals, and then in each other functional from the last one's. That aims at the state which grows out of the ground state, though where the hole pulls an empty level down, electrons can drift into it. Charges are Bader's, from critic2, and count the hole's own. They're only a rough guide to a shift, since a hole makes its atom's basin swell, and the border between two atoms of one element moves easily. So a species' gain of Bader electrons overstates what the hole draws from the slab, most of all where its atom is bonded to the surface. A bond here is a distance within about 0.4 Å of the sum of two covalent radii.", "scale": "The calculation gives only differences, so each functional is made to match one measured line of each element, which no shift depends on: Ru 3d5/2 at 280 eV from the Fermi level in ruthenium (as given by the X-Ray Data Booklet), with HSE06 made to match r²SCAN on RuCp2 gas instead; C 1s at 290.84 eV in CH4 gas (as given by Wang and Chong, 2025); N 1s at 405.52 eV in NH3 gas (as given by Jana and Herbert, 2023); Si 2p3/2 at 107.1 eV in SiH4 gas (our estimate from the 107.3 eV that Ozaki et al., 2016 give for Si 2p, which we take for the doublet's centre). ", "known_errors": "Our lab check was on OH, water and small molecules on oxides, half of them on TiO₂. r²SCAN missed 14 measured shifts between two lines of one element in one sample by 0.30 eV on average, or 11% of their mean size (HSE06 by 0.31 eV and PBEsol by 0.29 eV), and by 1.1 at most, and had the right sign in 14 of the 14 of 0.2 eV or more. It missed 4 distances between lines of unlike elements by 0.34 eV on average, or 0.16% (HSE06 by 0.26 eV and PBEsol by 0.53 eV), and by 0.5 at most. That met our own marks. It had no case like this one, with such a species on this sort of substrate, so these values' errors may be larger. A transition metal's own line in a compound is less sure: r²SCAN missed 6 measured shifts of Ti, Cr, Fe and Co between gases by 0.45 eV on average, or 18% (HSE06 by 0.30 eV). The scale of Ru is set in a metallic crystal, and carries over to other materials less well. On such scales r²SCAN's binding energies of gases were off from measurements by -0.1 to +0.1 eV for Sn, -1.2 to -0.3 eV for Ti, -1.1 to -0.3 eV for Cr, +0.3 to +0.4 eV for Fe and +0.2 to +0.9 eV for Co (at most 0.3%), and no other element was tested. A distance between such a line and another element's has that error too, and shifts between like compounds should be surer. On the molecules by which we chose the PAW files, r²SCAN's shifts differed on average from those of all-electron PySCF, whose whole core relaxes, by 0.34 eV for Ru (5%; 3 molecules; 0.07 eV in the final-state part alone), 0.05 eV for C (1%; 10 molecules; 0.03 eV in the final-state part alone), 0.04 eV for N (1%; 8 molecules; 0.02 eV in the final-state part alone) and 0.18 eV for Si (7%; 6 molecules; 0.11 eV in the final-state part alone). In tests on a few insulators and semiconductors, a line moved by 0.03 eV on average and 0.16 at most with the holes twice as far apart, at the same coverage (21 holes, in PBEsol); by 0.03 eV on average and 0.10 at most with a thicker slab (9 holes, in PBEsol); by 0.01 eV on average and 0.08 at most with a finer k-mesh (15 holes, in PBEsol); by 0.03 eV on average and 0.13 at most with a cutoff of 600 eV and exact projectors (9 holes, in r²SCAN). Between our thin slabs of one compound, the distance of the substrate's own lines from each other varies by up to about 0.4 eV (0.7 in SrTiO₃). No shift of a surface species from a free molecule was checked against measurements, and such a one also has the error of the face's vacuum level. The lines are for this coverage, and include the field of the species in the other cells. In three PBEsol tests outside metals, a quarter of the coverage moved a line by 0.14 to 0.37 eV, or 14 to 27% of the species' change to the vacuum level. A line also depends on its structure: bonds 0.02 Å shorter moved one molecule's Hf 4f by 0.22 eV.", "substrate": {"about": "Its own lines are of a hole on one atom near the clean slab's middle, which is only 4 Å under its outermost atoms, moved by their initial-state shifts to the mean of that element's atoms there.", "binding_energy_eV": {"Si 2p3/2": {"r²SCAN": 104.67, "HSE06": 104.68, "PBEsol": 104.55}, "N 1s": {"r²SCAN": 400.42, "HSE06": 400.44, "PBEsol": 400.55}}, "standard_deviation_of_those_atoms'_levels_in_r²SCAN_eV": {"Si": 0.05, "N": 0.1}, "electronic_permittivity_in_the_slab's_middle_in_r²SCAN": 4.1, "change_of_the_vacuum_level_from_the_clean_face's_in_r²SCAN_eV": 0.05}, "lines": [{"line": "Ru 3d5/2", "atom": "Ru1", "which_is": "Ru in Ru(EtCp)2 (which has no bond to the surface), bonded to 10 C", "atoms_like_it_with_itself": 1, "bond_lengths_ang": {"C": "2.17 to 2.19"}, "height_over_the_clean_face's_outermost_heavy_atom_ang": 3.7, "binding_energy_eV": {"r²SCAN": 284.71, "HSE06": 284.7, "PBEsol": 284.62}, "shifts": [{"from": "free Ru(EtCp)2's Ru bonded to 10 C", "eV": {"r²SCAN": -0.77, "HSE06": -0.79, "PBEsol": -0.8}, "initial-state_part_in_r²SCAN_eV": -0.05, "final-state_part_in_r²SCAN_eV": -0.72}], "in_r²SCAN": {"bader_charge_without_and_with_the_hole_e": [0.59, 0.37], "species'_gain_of_bader_electrons_with_the_hole": 0.06, "correction_for_the_hole's_images_already_included_eV": 2.63}}, {"line": "C 1s", "atom": "C2", "which_is": "C in Ru(EtCp)2 (which has no bond to the surface), bonded to H, 2 C and Ru", "atoms_like_it_with_itself": 8, "bond_lengths_ang": {"H": [1.08], "C": [1.43, 1.43], "Ru": [2.18]}, "height_over_the_clean_face's_outermost_heavy_atom_ang": 4.7, "binding_energy_eV": {"r²SCAN": 289.02, "HSE06": 289.09, "PBEsol": 289.12}, "shifts": [{"from": "free Ru(EtCp)2's C bonded to H, 2 C and Ru (the mean of 8 such atoms, at 289.82 eV in r²SCAN, which lie from 289.76 to 289.88)", "eV": {"r²SCAN": -0.8, "HSE06": -0.81, "PBEsol": -0.83}, "initial-state_part_in_r²SCAN_eV": -0.1, "final-state_part_in_r²SCAN_eV": -0.7}], "in_r²SCAN": {"bader_charge_without_and_with_the_hole_e": [-0.1, -1.22], "species'_gain_of_bader_electrons_with_the_hole": 0.05, "range_of_the_like_atoms'_initial-state_shifts_from_this_one_eV": [-0.11, 0.06], "correction_for_the_hole's_images_already_included_eV": 2.67}}, {"line": "C 1s", "atom": "C3", "which_is": "C in Ru(EtCp)2 (which has no bond to the surface), bonded to 3 C and Ru", "atoms_like_it_with_itself": 2, "bond_lengths_ang": {"C": [1.43, 1.43, 1.49], "Ru": [2.18]}, "height_over_the_clean_face's_outermost_heavy_atom_ang": 3.5, "binding_energy_eV": {"r²SCAN": 289.1, "HSE06": 289.19, "PBEsol": 289.24}, "shifts": [{"from": "free Ru(EtCp)2's C bonded to 3 C and Ru", "eV": {"r²SCAN": -0.86, "HSE06": -0.87, "PBEsol": -0.89}, "initial-state_part_in_r²SCAN_eV": -0.14, "final-state_part_in_r²SCAN_eV": -0.72}], "in_r²SCAN": {"bader_charge_without_and_with_the_hole_e": [-0.11, -1.2], "species'_gain_of_bader_electrons_with_the_hole": 0.05, "correction_for_the_hole's_images_already_included_eV": 2.62}}, {"line": "C 1s", "atom": "C4", "which_is": "C in Ru(EtCp)2 (which has no bond to the surface), bonded to 3 H and C", "atoms_like_it_with_itself": 2, "bond_lengths_ang": {"H": [1.09, 1.09, 1.09], "C": [1.53]}, "height_over_the_clean_face's_outermost_heavy_atom_ang": 2.9, "binding_energy_eV": {"r²SCAN": 289.11, "HSE06": 289.13, "PBEsol": 289.1}, "shifts": [{"from": "free Ru(EtCp)2's C bonded to 3 H and C", "eV": {"r²SCAN": -1.17, "HSE06": -1.16, "PBEsol": -1.19}, "initial-state_part_in_r²SCAN_eV": -0.29, "final-state_part_in_r²SCAN_eV": -0.88}], "in_r²SCAN": {"bader_charge_without_and_with_the_hole_e": [0.01, -1.07], "species'_gain_of_bader_electrons_with_the_hole": 0.05, "range_of_the_like_atoms'_initial-state_shifts_from_this_one_eV": [0.0, 0.25], "correction_for_the_hole's_images_already_included_eV": 2.56}}, {"line": "C 1s", "atom": "C5", "which_is": "C in Ru(EtCp)2 (which has no bond to the surface), bonded to 2 H and 2 C", "atoms_like_it_with_itself": 2, "bond_lengths_ang": {"H": [1.09, 1.09], "C": [1.5, 1.53]}, "height_over_the_clean_face's_outermost_heavy_atom_ang": 3.0, "binding_energy_eV": {"r²SCAN": 289.4, "HSE06": 289.44, "PBEsol": 289.4}, "shifts": [{"from": "free Ru(EtCp)2's C bonded to 2 H and 2 C", "eV": {"r²SCAN": -1.03, "HSE06": -1.03, "PBEsol": -1.07}, "initial-state_part_in_r²SCAN_eV": -0.23, "final-state_part_in_r²SCAN_eV": -0.8}], "in_r²SCAN": {"bader_charge_without_and_with_the_hole_e": [0.11, -1.06], "species'_gain_of_bader_electrons_with_the_hole": 0.06, "range_of_the_like_atoms'_initial-state_shifts_from_this_one_eV": [0.0, 0.09], "correction_for_the_hole's_images_already_included_eV": 2.57}}], "agreement_of_the_functionals": {"shifts_whose_sign_they_agree_on": 5, "shifts_whose_sign_they_disagree_on": 0, "their_mean_span": "0.03 eV, or 3% of the shifts' mean size"}, "structure": {"about": "In Å, with z along the outward normal. The atoms with lines are numbered, and the rest of the species and the slab's nearest atoms follow.", "cell_ang": [[13.158, 0.0, 0.0], [-6.579, 11.395, 0.0], [0.0, 0.0, 25.0]], "atoms": ["Ru1 0.00 0.00 0.00", "C2 0.13 -1.93 1.00", "C3 1.66 1.41 -0.13", "C4 2.10 -4.07 -0.75", "C5 2.06 -2.54 -0.64", "C -0.37 -1.75 -1.24", "C 0.68 -2.05 -0.31", "C -1.24 -1.56 0.89", "C -1.56 -1.45 -0.49", "H -0.28 -1.74 -2.31", "H 2.40 -2.09 -1.57", "H 2.75 -2.20 0.14", "H 3.12 -4.42 -0.92", "H 1.49 -4.41 -1.59", "H 1.73 -4.53 0.16", "H 0.67 -2.09 1.92", "H -1.92 -1.39 1.71", "H -2.52 -1.20 -0.91", "C 1.01 1.54 1.14", "C 3.10 1.12 -0.37", "C 3.97 2.36 -0.20", "C 0.69 1.74 -1.13", "C -0.54 2.06 -0.49", "C -0.34 1.94 0.92", "H 1.47 1.37 2.10", "H 3.44 0.33 0.32", "H 3.22 0.72 -1.38", "H 3.95 2.72 0.83", "H 3.61 3.17 -0.84", "H 5.01 2.16 -0.47", "H 0.89 1.75 -2.19", "H -1.46 2.34 -0.98", "H -1.09 2.12 1.69", "H -0.62 -3.58 -2.79", "H 1.36 -0.53 -2.81", "H -1.81 -0.18 -2.79", "H 4.72 3.37 -2.82", "H -0.74 2.70 -3.56", "H 2.82 -0.16 -3.56", "H 0.45 1.14 -4.50", "H 4.71 -4.24 -2.81", "H 3.54 -3.29 -3.52", "N -0.32 -1.52 -4.89", "N -0.44 -4.00 -3.69", "N -0.42 3.65 -3.67", "N 1.84 -0.37 -3.68", "H -0.46 4.16 -2.81", "N -2.36 -0.17 -3.65", "N 4.22 3.57 -3.67", "H 3.56 4.32 -3.53", "N 4.22 -4.02 -3.66", "H 1.63 -3.50 -4.46", "H -0.72 -4.98 -3.68", "H 6.10 0.39 -2.81", "Si -0.98 -3.11 -5.07", "H 3.58 1.59 -4.48", "Si 1.39 -1.29 -5.06"]}, "run_times": ["the ground state of a slab in VASP, in PBEsol and then r²SCAN and then HSE06, with its answer to a field (192 atoms): 1,500 s on 16 vCPUs (AMD EPYC).", "a core hole of a slab in VASP, in PBEsol and then r²SCAN and then HSE06, 5 runs (192 atoms): 991 to 1,494 s each on 16 vCPUs (AMD EPYC, Intel Xeon)."]}